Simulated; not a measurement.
{"formula": "AgAuIn", "space_group": "P4/nmm", "property": "plasma frequency and Fermi velocity", "method": {"name": "r²SCAN", "program": "The DFT code and BoltzTraP2 26.3.1", "known_error": "In our tests on 28 metals, its plasma frequencies missed the measured ones by 13% in the median and were mostly too high, most of all in the magnets Fe and FeSn, at 1.7 and 2.6 times the measured."}, "notes": ["BoltzTraP2 interpolated the bands from 1085 irreducible k-points. The sums over the Fermi surface are at 300 K, without spin–orbit coupling. The plasma frequency is Drude's, unscreened. All electrons are taken to have one mean free path λ, which isn't calculated. Correlations that make electrons heavier are left out."], "caution": "The crystal's structure or ground state is in some doubt; see the notes after the results.", "structure": {"origin_choice": 2, "cell": {"a": 3.671, "c": 8.65}, "sites": [["Ag", "2c", 0.25, 0.25, 0.0751], ["Au", "2c", 0.25, 0.25, 0.4099], ["In", "2c", 0.25, 0.25, 0.7424]], "relaxed_in": "r²SCAN", "starting_structure": "a calculated one from the Alexandria database"}, "values": {"plasma_frequency_eV": 8.1, "rms_fermi_velocity_1e5_m_per_s": 12.5, "resistivity_times_mean_free_path_1e-16_ohm_m2": 9.7, "lowest_plasma_frequency_eV": 6.8, "highest_plasma_frequency_eV": 8.68, "resistivity_times_mean_free_path_along_best_axis_1e-16_ohm_m2": 8.52, "resistivity_times_mean_free_path_along_worst_axis_1e-16_ohm_m2": 13.4}, "ground_state": {"method": "r²SCAN", "program": "dft", "energy_above_hull_meV_per_atom": 86, "magnetic_order": "none"}, "notes_on_the_results": {"notes": ["The plasma frequency is 8.68 eV in the ab plane and 6.80 along c, with a root mean square of 8.10. On their own k-mesh, these sums have 0.31 states per eV and atom at the Fermi level.", "The resistivity times λ is 8.52 × 10⁻¹⁶ Ω m² in the ab plane and 13.4 along c, with a harmonic mean of 9.70.", "The remaining notes are on the crystal's structure and ground state.", "Another structure of this formula, one from Alexandria in space group I4mm, lies 23 meV per atom below the crystal."]}, "run_times": {"this_property": ["r²SCAN single point with band energies, 2 runs (6 atoms, 384 k-points): 8 s (bands at 75 k-points) and 10 s (bands at 168 k-points) on 4 vCPUs (AMD EPYC).", "r²SCAN single point with band energies, 5 runs (6 atoms, 384 k-points): from 6 s (bands at 320 k-points) to 10 s (bands at 1,085 k-points) on 16 vCPUs (AMD EPYC), summing to 39 s.", "BoltzTraP2, band interpolation and Boltzmann transport, 4 runs (6 atoms, 5 bands): from 11 s (75 irreducible k-points) to 20 s (1,085 irreducible k-points) on 4 vCPUs (Intel Xeon), summing to 54 s.", "Together these used 15 vCPU-minutes."]}}